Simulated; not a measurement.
{"formula": "YB3O6", "space_group": "Ibam", "property": "relaxed structure and formation energy", "method": {"name": "r²SCAN", "program": "dft", "known_error": "On oxides and halides in our tests, it missed measured formation enthalpies by 0.07 eV per atom and volumes by 1% on average. Its competing phases and elements may have used one too. Put on one zero, their energies agreed within 0.13 meV per atom in nine of ten, but about one magnetic run in fifty ended in another state."}, "notes": ["A learned potential took the relaxation's first steps, and DFT finished it. No distortion of lower symmetry was looked for, except any that an order of spins or orbitals brings, so the crystal may be unstable against one.", "The hull is built from a list of measured and predicted phases of these elements, in the same method. Most of those were relaxed by a learned potential and then loosely by DFT, which in a few left the potential's cell as it was.", "In our tests the cohesive energies of 22 transition metals missed by 0.4 eV per atom on average, and a compound carries its elements' errors in proportion.", "A label such as B1 counts that element's sites, in the structure's order.", "The formation energy is relative to hcp Y (ferromagnetic in r²SCAN, unlike the real metal; the moments lower that metal by about 40 meV per Y atom), α-rhombohedral B and O₂ molecules.", "The gap in r²SCAN is typically 20 to 30% too narrow, by our tests."], "structure": {"cell": {"a": 6.062, "b": 8.327, "c": 7.759}, "sites": [["Y", "4a", 0, 0, 0.25], ["B", "4b", 0.5, 0, 0.25], ["B", "8j", 0.1199, 0.3142, 0], ["O", "8j", 0.0664, 0.1588, 0], ["O", "16k", 0.1529, 0.3997, 0.1519]], "relaxed_in": "r²SCAN", "before_relaxation": {"source": "a calculated one from the Materials Project", "space_group": "C2/c", "cell": {"a": 9.627, "b": 8.045, "c": 6.141, "beta": 126.18}, "sites": [["Y", "4e", 0, 0.2081, 0.25], ["B", "4e", 0, 0.7768, 0.25], ["B", "8f", 0.2277, 0.4369, 0.0943], ["O", "8f", 0.1006, 0.3176, 0.998], ["O", "8f", 0.1031, 0.114, 0.7023], ["O", "8f", 0.2057, 0.4059, 0.5134]]}}, "values": {"formation_energy_eV_per_atom": -2.967, "energy_above_hull_meV_per_atom": 0, "cohesive_energy_eV_per_atom": 6.94, "band_gap_eV": 5.64, "gap_is_direct": false, "least_direct_gap_eV": 5.87, "density_g_per_cm3": 3.69, "volume_Å3_per_atom": 9.79, "magnetic_order": "none", "dimensions_of_bonding": 3, "is_polar": false, "nearest_neighbours_Å": {"B–O": 1.33, "Y–O": 2.38}, "neighbours": {"Y": "8 O (4 at 2.38 and 4 at 2.39 Å)", "B1": "4 O at 1.46 Å", "B2": "3 O (1 at 1.33 and 2 at 1.39 Å)", "O1": "1 B at 1.33 Å and 2 Y at 2.38 Å", "O2": "2 B at 1.39 and 1.46 Å (130° apart) and 1 Y at 2.39 Å"}, "shortest_distances_of_other_pairs_Å": {"Y–Y": 3.88}, "lowest_mixture_of_other_formulas": [{"formula": "YB5O9", "space_group": "P2_1/c", "share_of_atoms": 0.75, "formation_energy_eV_per_atom": -2.83, "structure_is_from": "the Materials Project"}, {"formula": "YBO3", "space_group": "Cmcm", "share_of_atoms": 0.25, "formation_energy_eV_per_atom": -3.377, "structure_is_from": "the Materials Project"}], "energy_above_that_mixture_meV_per_atom": 0}, "notes_on_the_results": {"notes": ["The crystal's relaxation began in space group C2/c with 20 atoms in the primitive cell, and ended within 0.03 Å of the higher symmetry of space group Ibam.", "Through its 8 O, Y shares edges with 2 Y and 2 B, and corners with 8 B. Through its 4 O, B1 shares edges with 2 Y, and corners with 4 B (B–O–B 130°). Through its 3 O, B2 shares corners with 4 Y and 2 B (B–O–B 130°).", "Another structure of this formula, one built by analogy in space group Pbcn, lies 1 meV per atom below the crystal, which counts as a tie, and has nearly the same volume.", "The relaxed crystal is itself among the listed phases, one built by analogy.", "No moments survive from a start with parallel spins.", "The band gap is indirect, from a point near k = (0, 0.83, 0) to Γ. The least direct gap lies at a point near k = (0, 0.83, 0). Here k is in the reciprocal axes of the conventional cell."]}, "run_times": {"relaxation_and_ground_state": ["The learned potential PET-MAD, first guess at the structure, which DFT may not use (20 atoms): 12 s on 4 vCPUs (AMD EPYC).", "r²SCAN single point (20 atoms, 45 k-points, spin-polarised): 13 s on 4 vCPUs (Intel Xeon Platinum 8488C).", "r²SCAN relaxation, 3 runs (20 atoms): from 10 s (45 k-points, 5 steps) to 19 s (45 k-points, 10 steps) on 4 vCPUs, summing to 41 s.", "r²SCAN single point with band energies, 2 runs (20 atoms, 45 k-points): 9 s (bands at 16 k-points) and 11 s (bands at 105 k-points) on 4 vCPUs (Intel Xeon 6975P-C).", "Together these used 5.7 vCPU-minutes."]}}